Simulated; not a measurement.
{"formula": "Cs2P3", "space_group": "Fddd", "property": "effective masses", "method": {"name": "r²SCAN+rVV10 without spin–orbit coupling or phonons, as the bare bands' conductivity masses, averaged over each edge's carriers at 300 K", "program": "The DFT code and BoltzTraP2 26.3.1", "known_error": "We have no test on bands as narrow as its holes', whose masses depend strongly on the functional, and whose real carriers often hop as small polarons, while in our tests the electrons' masses of 12 semiconductors were 8% off HSE06's."}, "notes": ["A carrier's mass is the harmonic mean over directions.", "The distance to the next band is the least at one k-point, among the states within 0.1 eV of the edge.", "Coordinates of k are in the reciprocal axes of the conventional cell.", "The remaining notes are on the crystal's structure and ground state.", "The gap in r²SCAN+rVV10 is typically 20 to 30% too narrow, by our tests."], "caution": "Some of these results are doubtful; see the notes after them.", "structure": {"origin_choice": 2, "cell": {"a": 8.71, "b": 16.038, "c": 20.124}, "sites": [["Cs", "16g", 0.125, 0.125, 0.253], ["Cs", "16g", 0.125, 0.125, 0.4829], ["P", "16f", 0.125, 0.4917, 0.125], ["P", "32h", 0.0898, 0.3079, 0.8767]], "relaxed_in": "r²SCAN+rVV10", "starting_structure": "a calculated one from the Open Quantum Materials Database"}, "values": {"electron_mass_mₑ": 1.5, "electron_masses_by_direction_mₑ": {"along a": 0.91, "along c": 2.2, "along b": 2.4}, "electron_density_of_states_mass_mₑ": 3.4, "effective_density_of_conduction_states_at_300_K_per_cm3": 1.6e+20, "conduction_bottom_at": "near k = (0, 0, 0.33)", "distance_to_the_next_conduction_band_eV": 0.01, "hole_mass_mₑ": 4.5, "hole_masses_by_direction_mₑ": {"along c": 3.6, "along b": 4.9, "along a": 5.2}, "hole_density_of_states_mass_mₑ": 9.3, "effective_density_of_valence_states_at_300_K_per_cm3": 7.1e+20, "valence_top_at": "near k = (0.04, 0.18, 0.64)", "distance_to_the_next_valence_band_eV": 0.0}, "ground_state": {"method": "r²SCAN+rVV10", "program": "dft", "energy_above_hull_meV_per_atom": 0, "magnetic_order": "none"}, "notes_on_the_results": {"notes": ["HSE06 puts the conduction bottom near k = (0.64, 0, 0), so the electrons' masses may differ from these."]}, "run_times": {"this_property": ["r²SCAN+rVV10 single point with band energies, 6 runs (20 atoms, 3×3×3 k-mesh): from 15 s (bands at 24 k-points) to 80 s (bands at 320 k-points) on 16 vCPUs (Intel Xeon), summing to 4.8 min.", "r²SCAN+rVV10 single point with band energies (20 atoms, 3×3×3 k-mesh, bands at 2 k-points): 23 s on 4 vCPUs (Intel Xeon).", "BoltzTraP2, band interpolation and Boltzmann transport (20 atoms, 8 bands, 488 irreducible k-points): 12 s on 4 vCPUs (AMD EPYC).", "Together these used 79 vCPU-minutes."]}}